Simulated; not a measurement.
{"conductor": "W (bcc)", "space_group": "Im-3m (229)", "shape": "a free-standing (100) film", "atoms_in_the_bare_cut's_repeat": "W19", "nominal_thickness_nm_at_r²SCAN's_lattice": 3.01, "series": ["The (100) films of W (bcc)", "Conductors' bare films of about 3 nm in thickness"], "about": "The ballistic conductance counts the channels that are open along the current, with the atoms at rest. It's the most that this perfect periodic structure could pass, with ideal contacts, and isn't a resistivity: a real line conducts far less once it's longer than a mean free path, and roughness can scatter its surface's states most.", "method": "Plane-wave PAW DFT in VASP, in r²SCAN, PBEsol, RPBE and PBEsol+SOC, at 450 eV, with the datasets W_sv, about 15 Å of vacuum and no dipole correction. The structure is r²SCAN's, and in PBEsol and RPBE it's scaled evenly to that method's own bulk volume, without being relaxed again. PBEsol+SOC adds spin–orbit coupling to PBEsol's converged potential, without further self-consistency. The self-consistent run, which gives the work function, has a Gaussian smearing of 0.06 eV, and k-points that span 60 Å or more. In its fixed potential we took the bands and their slopes at 120 k-points in r²SCAN. Our own script then continued each level linearly across its cell of that mesh, found the chemical potential at 300 K, and averaged the number of open channels over the electrons' energies. The bulk's values are calculated likewise, along the same direction. The nominal thickness is that of a layer that holds the conductor's atoms at the bulk's mean volume for an atom. The excess energy is at 0 K, over as much of the bulk crystal as its atoms make. 1 fΩ m² is 10⁻¹⁵ Ω m², and one quantum is 77.5 µS.", "structure_found_by": "It's a flat cut through the crystal. It keeps r²SCAN's bulk lattice along its plane, in the shortest repeat. PBEsol relaxed all its atoms, both as cut and from a shaken start with no symmetry. The shaken one ended no lower, to within 7 meV, so r²SCAN then relaxed the other. Longer repeats and other packings weren't searched, so it needn't be the lowest form, and a real film might reconstruct or break up. r²SCAN's relaxation has 0.1 eV of smearing, and k-points that span 40 Å or more. With those it also tried a start with parallel moments and one with mixed signs. No moment of 0.1 μB stayed that lowers the cell by 3 meV, so the final runs start with no spin.", "tests": "Our sums gave free electrons' exact conductance within 1% in one, two and three dimensions, but they can miscount at a node or a small gap, usually upwards, unless the mesh there is very fine. Several metals' bulk conductances are within about 1% of those that a second code, our DFT code, gave by another method, and CoSi's and CuAl2's within 3%. A finer mesh moved most tested bulks' by at most about 1%. In seven films, of Cu, Ru, Mo, NiAl, MoP, CoSi and NbAs, a cutoff of 600 eV, 5 Å more vacuum, denser k-points or a finer mesh for the bands moved r²SCAN's conductance by at most 1.1%, its excess energy by 0.4% and its work function by 0.03 eV (0.7%). ", "lab_check": "The conductance hasn't been checked against measurements. The work functions missed our check, on 24 clean faces of ten elements, in films of 1.5 nm or more, against Derry, Kern and Worth's recommended values (as arXiv:1902.07811 quotes them). On average r²SCAN's were 0.28 eV (5.9%) off, PBEsol's 0.20 eV (4.2%) and RPBE's 0.41 eV (8.7%), mostly too low, where our mark was 5%. Their changes between faces were 38 to 43% off, against a mark of 35%, though about 89% had the right sign.", "results": {"r²SCAN": {"ballistic_conductance_along": {"[001]": {"in_quanta_of_2e2_over_h_per_nm_of_width": 27.3, "per_area_of_the_cross_section_per_fOhm_m2": 0.703, "the_bulk's_per_fOhm_m2": 0.875, "over_the_bulk's": 0.803, "quanta_with_the_chemical_potential_shifted_by_eV": {"-0.2": 24.4, "-0.1": 25.3, "+0.1": 26.2, "+0.2": 24.5}, "conductivity_over_the_bulk's_if_all_states_had_one_lifetime": 0.43}, "[011]": {"in_quanta_of_2e2_over_h_per_nm_of_width": 25.8, "per_area_of_the_cross_section_per_fOhm_m2": 0.664, "the_bulk's_per_fOhm_m2": 0.791, "over_the_bulk's": 0.839, "quanta_with_the_chemical_potential_shifted_by_eV": {"-0.2": 23.9, "-0.1": 24.5, "+0.1": 24.9, "+0.2": 23.4}, "conductivity_over_the_bulk's_if_all_states_had_one_lifetime": 0.43}}, "density_of_states_at_the_chemical_potential_per_eV_and_atom_of_the_conductor": 0.619, "the_bulk's_density_of_states": 0.37, "work_function_eV": 4.07, "excess_energy_eV_per_atom": 0.291, "excess_energy_per_nominal_surface_J_m2": 4.4}, "PBEsol": {"lengths_scaled_by": 0.9949, "ballistic_conductance_along": {"[001]": {"in_quanta_of_2e2_over_h_per_nm_of_width": 28.9, "per_area_of_the_cross_section_per_fOhm_m2": 0.747, "the_bulk's_per_fOhm_m2": 0.989, "over_the_bulk's": 0.755, "quanta_with_the_chemical_potential_shifted_by_eV": {"-0.2": 25.9, "-0.1": 27.4, "+0.1": 29.0, "+0.2": 28.9}, "conductivity_over_the_bulk's_if_all_states_had_one_lifetime": 0.439}, "[011]": {"in_quanta_of_2e2_over_h_per_nm_of_width": 27.8, "per_area_of_the_cross_section_per_fOhm_m2": 0.717, "the_bulk's_per_fOhm_m2": 0.907, "over_the_bulk's": 0.791, "quanta_with_the_chemical_potential_shifted_by_eV": {"-0.2": 25.6, "-0.1": 26.7, "+0.1": 28.1, "+0.2": 28.3}, "conductivity_over_the_bulk's_if_all_states_had_one_lifetime": 0.439}}, "density_of_states_at_the_chemical_potential_per_eV_and_atom_of_the_conductor": 0.619, "the_bulk's_density_of_states": 0.442, "work_function_eV": 4.2, "excess_energy_eV_per_atom": 0.286, "excess_energy_per_nominal_surface_J_m2": 4.36}, "RPBE": {"lengths_scaled_by": 1.008, "ballistic_conductance_along": {"[001]": {"in_quanta_of_2e2_over_h_per_nm_of_width": 27.3, "per_area_of_the_cross_section_per_fOhm_m2": 0.696, "the_bulk's_per_fOhm_m2": 0.901, "over_the_bulk's": 0.773, "quanta_with_the_chemical_potential_shifted_by_eV": {"-0.2": 24.5, "-0.1": 25.8, "+0.1": 27.1, "+0.2": 26.6}, "conductivity_over_the_bulk's_if_all_states_had_one_lifetime": 0.429}, "[011]": {"in_quanta_of_2e2_over_h_per_nm_of_width": 26.0, "per_area_of_the_cross_section_per_fOhm_m2": 0.663, "the_bulk's_per_fOhm_m2": 0.819, "over_the_bulk's": 0.809, "quanta_with_the_chemical_potential_shifted_by_eV": {"-0.2": 24.0, "-0.1": 25.1, "+0.1": 25.8, "+0.2": 25.6}, "conductivity_over_the_bulk's_if_all_states_had_one_lifetime": 0.429}}, "density_of_states_at_the_chemical_potential_per_eV_and_atom_of_the_conductor": 0.644, "the_bulk's_density_of_states": 0.428, "work_function_eV": 3.94, "excess_energy_eV_per_atom": 0.258, "excess_energy_per_nominal_surface_J_m2": 3.84}, "PBEsol+SOC": {"lengths_scaled_by": 0.9949, "ballistic_conductance_along": {"[001]": {"in_quanta_of_2e2_over_h_per_nm_of_width": 22.9, "per_area_of_the_cross_section_per_fOhm_m2": 0.591, "the_bulk's_per_fOhm_m2": 0.89, "over_the_bulk's": 0.664, "quanta_with_the_chemical_potential_shifted_by_eV": {"-0.2": 20.7, "-0.1": 21.6, "+0.1": 22.2, "+0.2": 25.1}, "conductivity_over_the_bulk's_if_all_states_had_one_lifetime": 0.376}, "[011]": {"in_quanta_of_2e2_over_h_per_nm_of_width": 22.6, "per_area_of_the_cross_section_per_fOhm_m2": 0.585, "the_bulk's_per_fOhm_m2": 0.824, "over_the_bulk's": 0.71, "quanta_with_the_chemical_potential_shifted_by_eV": {"-0.2": 20.1, "-0.1": 21.1, "+0.1": 21.8, "+0.2": 24.7}, "conductivity_over_the_bulk's_if_all_states_had_one_lifetime": 0.376}}, "density_of_states_at_the_chemical_potential_per_eV_and_atom_of_the_conductor": 0.57, "the_bulk's_density_of_states": 0.411}}, "agreement_on_the_conductance_per_area": {"[001]": {"range_across_methods_as_percent_of_their_mean": 23, "it_is": "below the bulk's in every method"}, "[011]": {"range_across_methods_as_percent_of_their_mean": 20, "it_is": "below the bulk's in every method"}}, "inside_the_film": {"about": "In r²SCAN. The shares of the conductance along [001] weigh each state by its projections on the atoms' spheres, which favour d orbitals.", "layers": 19, "spacings_of_the_top_layers_in_the_bulk_and_here_A": [[1.586, 1.395], [1.586, 1.631], [1.586, 1.562]], "percent_of_the_conductance_by_layer_from_the_top": [["W", 16.2], ["W", 3.1], ["W", 6.2], ["W", 3.2], ["W", 3.8], ["W", 3.9], ["W", 3.3], ["W", 4.6], ["W", 3.2], ["W", 4.9], ["W", 3.2], ["W", 4.6], ["W", 3.3], ["W", 3.9], ["W", 3.8], ["W", 3.2], ["W", 6.2], ["W", 3.1], ["W", 16.2]], "surface_states": {"about": "States with over three quarters of their weight within 5 Å of the outermost atoms. We haven't tested which of them are topological.", "percent_of_the_conductance": 28, "percent_of_the_atoms_that_lie_there": 42}}, "structure_in_r²SCAN": {"repeat_A": [[3.1728, 0.0, 0.0], [0.0, 3.1728, 0.0]], "currents'_directions": {"[001]": [1.0, 0.0, 0.0], "[011]": [0.707, -0.707, 0.0]}, "atoms_A": [["W", 0.0, 0.0, 7.693], ["W", 1.586, 1.586, 9.088], ["W", 0.0, 0.0, 10.719], ["W", 1.586, 1.586, 12.281], ["W", 0.0, 0.0, 13.872], ["W", 1.586, 1.586, 15.452], ["W", 0.0, 0.0, 17.039], ["W", 1.586, 1.586, 18.629], ["W", 0.0, 0.0, 20.214], ["W", 1.586, 1.586, 21.8], ["W", 0.0, 0.0, 23.386], ["W", 1.586, 1.586, 24.971], ["W", 0.0, 0.0, 26.561], ["W", 1.586, 1.586, 28.148], ["W", 0.0, 0.0, 29.728], ["W", 1.586, 1.586, 31.319], ["W", 0.0, 0.0, 32.881], ["W", 1.586, 1.586, 34.512], ["W", 0.0, 0.0, 35.907]]}, "run_times": ["r²SCAN relaxation of a bulk crystal, in VASP, 2 runs (1 atoms): 13 to 32 s each on 16 vCPUs (AMD EPYC, Intel Xeon).", "r²SCAN bands of a bulk crystal, in VASP (1 atoms): 272 s on 16 vCPUs (AMD EPYC).", "PBEsol relaxation of a bulk crystal, in VASP, 2 runs (1 atoms): 5 to 12 s each on 16 vCPUs (AMD EPYC).", "PBEsol bands of a bulk crystal, in VASP (1 atoms): 67 s on 16 vCPUs (Intel Xeon).", "RPBE relaxation of a bulk crystal, in VASP, 2 runs (1 atoms): 11 to 16 s each on 16 vCPUs (AMD EPYC, Intel Xeon).", "RPBE bands of a bulk crystal, in VASP (1 atoms): 48 s on 16 vCPUs (Intel Xeon).", "PBEsol bands with spin–orbit coupling of a bulk crystal, in VASP (1 atoms): 193 s on 16 vCPUs (Intel Xeon).", "PBEsol relaxation of a film, in VASP, 2 runs (19 atoms): 896 to 6,026 s each on 16 vCPUs (AMD EPYC).", "r²SCAN relaxation of a film, in VASP (19 atoms): 2,745 s on 16 vCPUs (Intel Xeon).", "r²SCAN single point of a film, in VASP, 2 runs (19 atoms): 4,663 to 6,137 s each on 16 vCPUs (Intel Xeon).", "r²SCAN bands of a film, in VASP (19 atoms): 4,222 s on 16 vCPUs (Intel Xeon).", "r²SCAN single point of a bulk crystal, in VASP (1 atoms): 37 s on 16 vCPUs (AMD EPYC).", "PBEsol bands of a film, in VASP (19 atoms): 2,230 s on 16 vCPUs (AMD EPYC).", "PBEsol single point of a bulk crystal, in VASP (1 atoms): 30 s on 16 vCPUs (Intel Xeon).", "RPBE bands of a film, in VASP (19 atoms): 2,429 s on 16 vCPUs (Intel Xeon).", "RPBE single point of a bulk crystal, in VASP (1 atoms): 21 s on 16 vCPUs (AMD EPYC).", "PBEsol bands with spin–orbit coupling of a film, in VASP (19 atoms): 6,420 s on 16 vCPUs (AMD EPYC)."]}